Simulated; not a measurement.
{"formula": "MnScN2", "space_group": "C2/m", "property": "refractive index and optical absorption", "method": {"name": "r²SCAN by independent particles, moved to HSE06's gap, without excitons, local fields, phonons or spin–orbit coupling", "program": "dft", "known_error": "We have no test on magnets, and in our tests on 54 other crystals with direct gaps over 1.2 eV, it missed the refractive index measured below the gap by 3% on average."}, "notes": ["HSE06 can hold up moments and open a false gap in a compound that is really a metal, as many with one d electron or a mixed valence are.", "The onsets share the error of HSE06's gap. In our tests on 44 magnetic insulators of 3d metals, HSE06 missed the measured gap, mostly an edge of absorption, by 0.7 eV on average, and was usually too wide.", "The remaining notes are on the crystal's structure and ground state.", "r²SCAN can choose the wrong magnetic order, or give one to a crystal that really has none."], "caution": "Some of these results are doubtful; see the notes after them.", "structure": {"cell": {"a": 5.249, "b": 3.198, "c": 5.133, "beta": 105.99}, "sites": [["Mn", "2a", 0, 0, 0], ["Sc", "2d", 0, 0.5, 0.5], ["N", "4i", 0.2381, 0, 0.7593]], "relaxed_in": "r²SCAN", "starting_structure": "a calculated one from the Alexandria database"}, "values": {"refractive_index_at_long_wavelengths": 3.1, "electronic_permittivity": 9.62, "refractive_index_at_589_nm": 3.59, "refractive_index_at_589_nm_by_polarisation": {"along b": 3.44, "at 39° from c": 3.45, "at 23° from a": 3.87}, "birefringence_at_long_wavelengths": 0.389, "birefringence_at_589_nm": 0.429, "abbe_number": null, "onset_of_direct_absorption_at_1_per_μm_eV": 1.97, "onset_above_band_gap_eV": 0.4, "onset_of_direct_absorption_at_10_per_μm_eV": 2.41, "direct_absorption_at_589_nm_per_μm": 1.5, "efficiency_of_an_ideal_solar_cell_0.5_μm_thick_by_direct_absorption_percent": 18.1}, "ground_state": {"method": "r²SCAN", "program": "dft", "energy_above_hull_meV_per_atom": 82, "magnetic_order": "antiferromagnetic", "kind_of_order_is_decided_in_this_method": false}, "notes_on_the_results": {"notes": ["Every transition is moved up by 1.27 eV, which makes the least direct gap 1.82 eV, as in HSE06. The band gap in HSE06 is 1.57 eV, and without phonons nothing is absorbed between the two.", "The transition across r²SCAN's least direct gap is forbidden or nearly so: its Kane energy 2|p|²/m is under 0.01 eV. The first transition at that point whose mean Kane energy is 1 eV or more lies 1.95 eV higher.", "Some polarisation reaches 1 per μm at 1.86 eV, and at 2.32 eV all of them do, a spread of 0.46 eV. The first polarisation lies along b and the last at 33° from a, 90° apart.", "Up to 9 eV, the mean ε₂, smoothed by 0.1 eV, has peaks of 13 at 4.6 eV and 8.5 at 7.5 eV.", "Light of 589 nm lies above the direct gap, so the index there is the real part of a complex one, which we haven't tested and which can change fast with the wavelength. The mean index rises by 0.2712 from 656 to 486 nm, for an Abbe number of 9.6, which doesn't count, since the crystal absorbs at or near those wavelengths.", "Sunlight (AM1.5G) offers 26.7 mA/cm² above the band gap of 1.57 eV, of which a film 500 nm thick on a mirror, with no reflection at its front, absorbs 15.7 by direct transitions. With only the radiative loss of a perfect absorber with that gap, a film's efficiency would be 18.1%. That is as uncertain as the absorption near the edge.", "The shift exceeds the gap that it corrects, so the strength of the absorption near the edge is uncertain. Where that absorption is strong, the index is uncertain too, even at long wavelengths. In a magnet one shift for all transitions is crude, and those within an ion's own shell, which colour many such crystals, are missing.", "The remaining notes are on the crystal's structure and ground state.", "The crystal's relaxation began in space group R-3m with 4 atoms in the primitive cell, and didn't keep that symmetry.", "The magnetic order is undecided, since the states that were compared may fill their orbitals differently.", "Against the structure on which the magnetic orders were first compared, the lowest one's relaxation strains the crystal by up to 5.2% and shifts atoms by up to 0.08 Å.", "Without a U, the gap in r²SCAN of a compound with moments on an open d shell can be several times too narrow."]}, "run_times": {"this_property": ["HSE06 single point with band energies (8 atoms, 80 k-points, bands at 8 k-points, spin-polarised): 14 s on 16 vCPUs (AMD EPYC).", "r²SCAN single point with independent-particle optics (8 atoms, 432 k-points, 77 bands, k·p interpolation between the k-points, spin-polarised): 1.9 min on 4 vCPUs (AMD EPYC).", "r²SCAN single point with independent-particle optics (8 atoms, 432 k-points, 1 k-point for the optics, 31 empty bands, spin-polarised): 24 s on 4 vCPUs (AMD EPYC).", "Together these used 13 vCPU-minutes."]}}